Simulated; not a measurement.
{"property": "capture of carriers at a defect's level", "host": "wurtzite GaN", "formula": "GaN", "space_group": "P6_3mc", "defect": "Cd on a site of Ga next to F on a site of N", "symbol": "Cd_Ga–F_N", "level": "(0/-1)", "series": ["Capture at the levels of Cd_Ga–F_N in wurtzite GaN", "Capture at the (0/-1) level of Cd_Ga in wurtzite GaN, alone and with a neighbouring defect", "Capture at the (0/-1) level of F_N in wurtzite GaN, alone and with a neighbouring defect"], "method": "Every value is calculated by DFT, and not measured, in our plane-wave PAW DFT code. Each is under its method's name: the screened hybrid HSE06; DD-r²SCAN, which is r²SCAN with a share of 1/ε∞ = 0.184 of unscreened exact exchange; the middle-range hybrid HISS; or plain r²SCAN, whose gap is too narrow. The cell has 156 sites, on r²SCAN's lattice, with one mean-value k-point and smooth cutoffs centred on 510 eV (HSE06 and HISS) and 570 eV (DD-r²SCAN and r²SCAN). Each charge's start came from a search of many sites, shapes and spins in r²SCAN and HSE06, on an earlier build. HSE06 relaxed those starts. To find two states that a downhill path joins, one charge's structure is then given the other charge and relaxed. Each method relaxed both states at those spins, and followed each along the line through the minima, with closed shells kept unpolarised. Lower electronic states were searched for at both minima's structures, and not at the other points. The points take a looser SCF tolerance than the default, which moved a test's energy by under 0.2 meV. Where the carrier leaves its orbital on the defect, the difference of the two curves is extended as a straight line. Levels have Kumagai and Oba's correction (Phys. Rev. B 89, 195205), and count from that method's own band edges. The ions beyond the cell are added, as a second vibration that a point charge displaces, to the relaxation energies, Huang–Rhys factors, light, barriers and cross-sections. Cross-sections follow Alkauskas, Yan and Van de Walle (Phys. Rev. B 90, 075202), on each method's anharmonic curves. All take HSE06's electron–phonon coupling with the bands within 26 meV of the edge, uncorrected for the cell's charge, and a point charge's Sommerfeld factor at HSE06's harmonic mean mass. That analysis is by our own code. There is no spin–orbit coupling, dispersion term, vibrational entropy or narrowing of the gap by vibrations.", "lab_check": {"result": "This kind missed most of the marks that were set before it was compared with measurements. Only its levels passed. The figures are HSE06's, mostly for Si, Ge and GaN, and no gate oxide or silicon nitride was checked.", "levels": "Passed in HSE06 and DD-r²SCAN, and missed in the other two. 55 of 57 were found, and missed by 0.13 eV on average (10% of the gap), and by up to 0.67. DD-r²SCAN's missed by 0.13, HISS's by 0.18 and r²SCAN's by 0.28. Differences within a host missed by 0.14 eV, which is 90% of their mean size, though those over 0.2 eV had the right sign in 93% of pairs. The only three in oxides (Ga₂O₃ and ZnO) were all about 0.4 eV too shallow (34 to 71% of their depth). HSE06's gaps of GaN and AlN are 8% too narrow, and the other hybrids' 5 to 16% too wide. Oxides' gaps may be further off.", "relaxation_energies": "Missed. 20 were too large by 0.17 eV on average (53% of the measured mean), as an offset and not a factor, and the other hybrids' were larger still. In GaN about 0.07 eV of that comes from how the measured ones are defined. Changes within a host were good to 28%, and those over 0.1 eV had the right sign in 96% of pairs. Ten phonon energies were 37% too low, largely as they leave out the ions beyond the cell.", "light": "Missed. All 16 energies were too low, by 0.45 eV on average (17%; DD-r²SCAN's missed by 12% and HISS's by 11%) and by up to 1.3 in ZnO, though changes over 0.2 eV within a host all had the right sign. Ten widths in GaN were within 11% on average, but their order was unreliable.", "cross_sections": "Missed badly. 30 of 44 got a value. The 16 that release under three times their relaxation energy were off by a median factor of 10, and by up to 10⁵. The other 14 were off by a median factor of about 6,000, and by up to 10¹⁰ or more, nearly all too low, as were all 7 at attractive centres.", "barriers": "Missed. The cross-sections' own had a value for only 11, which missed by 0.02 eV on average, or as much as their size. Of the 16 classical barriers on the curves, 8 were under 0.1 eV, and the rest were 0.12 to 2.3 eV. So a high barrier or a small cross-section here doesn't show that the real capture is slow."}, "known_error": "A random sample, of 69 levels of 25 defects, was repeated in HSE06 in a cell about twice as large, at one k-point. In gaps over 2 eV the levels moved by 0.3% of the gap on average, the relaxation energies by 1.5% of their mean and the barriers by 5% of theirs. In narrower gaps those were 1.3%, 7% and 27%, the last mostly in a few cases. Cross-sections typically moved under twofold, but at worst by over 10⁵ (in Ge). By the later, fuller set of those repeats, about one in nine distances between the minima, and one in seven Huang–Rhys factors, moved by 10% or more. Searching 26 crossings in all coordinates changed their barriers by about 20% of their mean, and lowered 5 by over 0.1 eV. In a small cell, VASP's HSE06 repeated 172 sums of the two relaxation energies to 0.3% of their mean in the wider gaps, and to 0.5% in the narrower. In one more it ended in another electronic state, and was 55% higher. A barrier that rests on an extended curve is rough. Searching 61 defects again, with three times the random moves, found a lower state at 7 of their 183 stable charges (4%).", "definitions": "Q is the mass-weighted distance along the straight line from the higher charge's minimum (x = 0) to the lower's (x = 1). A charge's relaxation energy is its energy at the other's structure above its own minimum. Its phonon energy is from the cell's curvature along Q about that minimum, and its Huang–Rhys factor counts the phonons in its relaxation. A barrier on the curves is the least classical energy at which the two states meet, with the carrier at its band's edge. Tunnelling or a crossing off the line can make a real activation energy far lower, and a repulsive centre's field adds to it. Marcus's is (released − λ)²/4λ, for the mean relaxation energy λ, where the two are within twofold. A capture is inverted if it releases more than the final charge's relaxation energy. Light's energies are vertical ones, between the level and that band's edge. They're given where they lie in the gap and both charges keep the carrier on the defect, and don't show that it glows. A width is at half height, for a Gaussian. It takes one vibration along the line for all those in the cell, and so is narrower than they would give wherever soft and stiff ones both take part. A cross-section is for direct capture by many phonons alone, into one final structure, and is the coefficient over √(3kT/m), with the density-of-states mass. It leaves out capture through excited or hydrogen-like states, other vibrations, Auger capture and light, so a real one can be far larger. The carrier is taken to be in its band, though many oxides trap holes by themselves. A host's atom between the sites, with an empty site beside it, has sometimes just swung aside by about 1 Å, with its bonds whole. A small v is a vacancy.", "notes_with_values_in_HSE06_unless_they_name_another_method": ["Some of these results are doubtful; see the notes after them."], "band_gap_eV": {"HSE06": 3.21, "DD-r²SCAN": 3.69, "HISS": 4.06, "r²SCAN": 2.36}, "level_above_valence_band_eV": {"HSE06": 2.89, "DD-r²SCAN": 3.15, "HISS": 3.39, "r²SCAN": 2.3}, "distance_between_the_minima_u½Å": {"HSE06": 5.11, "DD-r²SCAN": 4.71, "HISS": 4.32, "r²SCAN": 5.26}, "longest_move_of_an_atom_Å": {"HSE06": 0.8, "DD-r²SCAN": 0.69, "HISS": 0.64, "r²SCAN": 0.82}, "part_of_each_relaxation_energy_from_ions_beyond_the_cell_eV": 0.14, "states": [{"charge": 0, "net_spin_μB": 1, "structure_in_HSE06": "One F lies 0.63 Å from a 4-fold site of N, with 3 Ga at 1.95 to 2.50 Å and 1 Cd at 2.35 Å. One Cd lies on a 4-fold site of Ga, with 3 N at 2.15 to 2.19 Å and 1 F at 2.35 Å. Those two atoms are 2.35 Å apart.", "relaxation_energy_eV": {"HSE06": 1.28, "DD-r²SCAN": 1.26, "HISS": 1.27, "r²SCAN": 1.21}, "phonon_energy_meV": {"HSE06": 20, "DD-r²SCAN": 21, "HISS": 23, "r²SCAN": 19}, "Huang_Rhys_factor": {"HSE06": 59.0, "DD-r²SCAN": 55.0, "HISS": 51.0, "r²SCAN": 58.0}}, {"charge": -1, "net_spin_μB": 0, "structure_in_HSE06": "One F lies between the sites, with 2 Ga at 1.87 to 2.04 Å and 1 Cd at 2.24 Å. One Cd lies on a 4-fold site of Ga, with 3 N at 2.16 to 2.24 Å and 1 F at 2.24 Å. A 4-fold site of N is empty, 1.22 Å from the F and 1.87 Å from the Cd. Those two atoms are 2.24 Å apart.", "relaxation_is_a_rough_one_from_an_extended_curve_in": "r²SCAN", "relaxation_energy_eV": {"HSE06": 0.87, "DD-r²SCAN": 0.91, "HISS": 1.01, "r²SCAN": 0.78}, "phonon_energy_meV": {"HSE06": 21, "DD-r²SCAN": 21, "HISS": 23, "r²SCAN": 21}, "Huang_Rhys_factor": {"HSE06": 36.0, "DD-r²SCAN": 37.0, "HISS": 39.0, "r²SCAN": 32.0}}], "electron_capture": {"reaction": "Cd_Ga–F_N(0) + e⁻ → Cd_Ga–F_N(-1)", "centre": "neutral", "energy_released_eV": {"HSE06": 0.32, "DD-r²SCAN": 0.54, "HISS": 0.67, "r²SCAN": 0.07}, "barrier_on_the_curves_eV": {"DD-r²SCAN": 0.06, "HISS": 0.04}, "Marcus's_barrier_eV": {"HSE06": 0.13, "DD-r²SCAN": 0.07, "HISS": 0.05, "r²SCAN": 0.22}, "absorbed_light_that_frees_the_carrier_eV": {"HSE06": 1.6, "DD-r²SCAN": 1.81, "HISS": 1.94, "r²SCAN": 1.28}, "direct_multiphonon_cross_section_at_300_K_cm²": {"HSE06": 1.1e-15, "DD-r²SCAN": 3.2e-14, "HISS": 5.4e-14, "r²SCAN": 1.2e-17}, "its_range_among_the_hybrids_in_decades": 1.7, "in_HSE06": {"coupling_eV_per_u½Å": 0.11, "coupling_taken_at": "Cd_Ga–F_N(-1)", "Sommerfeld_factor_at_300_K": 1.0, "coefficient_at_300_K_cm³_per_s": 3e-08, "cross_section_cm²": {"150 K": 3.6e-17, "450 K": 4e-15}, "its_activation_energy_near_300_K_eV": 0.1}}, "hole_capture": {"reaction": "Cd_Ga–F_N(-1) + h⁺ → Cd_Ga–F_N(0)", "centre": "attractive", "energy_released_eV": {"HSE06": 2.89, "DD-r²SCAN": 3.15, "HISS": 3.39, "r²SCAN": 2.3}, "barrier_rests_on_an_extended_curve_in": "HSE06, DD-r²SCAN, HISS and r²SCAN", "Marcus's_barrier_eV": {"HSE06": 0.77, "DD-r²SCAN": 0.98, "HISS": 1.11, "r²SCAN": 0.42}, "emitted_light_eV": {"HSE06": 1.61, "DD-r²SCAN": 1.88, "HISS": 2.12, "r²SCAN": 1.09}, "its_width_at_0_K_eV": {"HSE06": 0.43, "DD-r²SCAN": 0.44, "HISS": 0.46, "r²SCAN": 0.41}, "doubts_on_the_cross_section": "An attractive centre often captures much faster through its hydrogen-like states.", "direct_multiphonon_cross_section_at_300_K_cm²": {"HSE06": 1.2e-21, "DD-r²SCAN": 1.3e-23, "HISS": "under 1e-24", "r²SCAN": 2.4e-18}, "in_HSE06": {"coupling_eV_per_u½Å": 0.026, "coupling_taken_at": "Cd_Ga–F_N(-1)", "Sommerfeld_factor_at_300_K": 12.0, "coefficient_at_300_K_cm³_per_s": 1.2e-14, "cross_section_cm²": {"150 K": 4e-23, "450 K": 2.1e-20}, "its_activation_energy_near_300_K_eV": 0.17}}, "agreement_between_methods": {"the_level_lies": {"in the gap's upper half": "HSE06, DD-r²SCAN, HISS and r²SCAN"}, "the_lower_barrier_on_the_curves_is": {"the electron's": "HSE06, DD-r²SCAN, HISS and r²SCAN"}, "the_electron's_capture_is": {"not inverted": "HSE06, DD-r²SCAN, HISS and r²SCAN"}, "the_hole's_capture_is": {"inverted": "HSE06, DD-r²SCAN, HISS and r²SCAN"}, "range_of_λ_among_the_hybrids_as_percent_of_its_mean": 6}, "atoms_in_HSE06": {"orbital_that_takes_the_carrier": "By Löwdin's projections at x = 0.43 and one k-point, which can make like atoms differ, it has 36% on Ga3 (mostly p), 7% on Ga1 (mostly p) and 6% on N6 (mostly p), and 8% on the half of the atoms that is furthest from the defect.", "bonds_and_near_distances_that_change_most_Å_from_0_to_-1": ["F1–Cd1 2.352 → 2.241", "Ga3–N5 1.942 → 2.045", "Ga1–N4 1.898 → 1.990", "Ga2–F1 1.958 → 1.871", "Ga1–F1 1.955 → 2.035", "N3–Cd1 2.186 → 2.245"], "columns": "atom | place at x = 0, in Å from the defect's middle | move to x = 1, in Å | moments at x = 0 and 1, in μB | Bader charges likewise", "nearest_atoms": ["F1 | 1.01 -0.28 -0.53 | -0.25 0.68 -0.34 | 0.08 0.00 | -0.86 -0.85", "Cd1 | -1.01 0.28 0.53 | 0.05 -0.06 0.03 | 0.12 0.00 | 0.95 0.94", "Ga1 | 2.41 0.51 0.57 | -0.21 -0.17 -0.01 | 0.03 0.00 | 1.72 1.56", "Ga2 | 0.61 -0.53 -2.44 | -0.01 0.01 -0.07 | 0.02 0.00 | 1.74 1.74", "N1 | -2.78 -0.68 -0.23 | 0.02 0.01 0.00 | 0.03 0.00 | -1.65 -1.65", "N2 | -0.99 0.35 2.69 | 0.00 0.00 0.03 | 0.03 0.00 | -1.65 -1.66", "N3 | -0.98 2.34 -0.20 | -0.03 0.00 0.02 | 0.00 0.00 | -1.65 -1.65", "Ga3 | 0.51 -2.46 0.59 | 0.11 0.25 -0.03 | 0.29 0.00 | 1.32 0.92", "N4 | 2.22 2.25 -0.14 | 0.02 -0.04 0.05 | 0.00 0.00 | -1.68 -1.67", "N5 | -1.05 -3.36 -0.15 | 0.06 0.07 0.02 | 0.07 0.00 | -1.68 -1.68", "N6 | 0.59 -2.43 2.53 | 0.01 0.01 0.02 | 0.07 0.00 | -1.68 -1.69"]}, "curves_in_HSE06": {"columns": "x | Q in u½Å | the cell's energy in eV above its own minimum, of Cd_Ga–F_N(0) | of Cd_Ga–F_N(-1). Brackets mark a point that the curve leaves out, as one charge's electrons are changing their state there or before it, and a dash one that wasn't obtained.", "points": ["-1.37 | -7.01 | 2.678 | (3.655)", "-1.04 | -5.31 | 1.429 | (2.402)", "-0.69 | -3.50 | 0.603 | (1.573)", "-0.34 | -1.75 | 0.148 | (1.077)", "0.00 | 0.00 | 0.000 | 0.726", "0.14 | 0.73 | 0.025 | 0.590", "0.29 | 1.46 | 0.097 | 0.454", "0.43 | 2.19 | 0.215 | 0.321", "0.57 | 2.92 | 0.375 | 0.199", "0.71 | 3.65 | 0.581 | 0.097", "0.86 | 4.38 | 0.833 | 0.026", "1.00 | 5.11 | 1.138 | 0.000", "1.34 | 6.82 | 2.080 | 0.184", "1.59 | 8.13 | (3.017) | 0.629", "1.85 | 9.48 | (3.992) | 1.425", "2.12 | 10.82 | – | 2.653"]}, "host_crystal": {"primitive_cell_Å": ["3.1839 0.0000 0.0000", "-1.5920 2.7574 0.0000", "0.0000 0.0000 5.1846"], "supercell_matrix": [[3, -1, 1], [-2, -3, 2], [1, -2, -2]], "nearest_image_Å": 12.6, "means_over_directions_in_r²SCAN": {"optical_permittivity": 5.43, "static_permittivity": 9.95, "mean_longitudinal_optical_phonon_meV": 91}, "masses_of_one_band_and_valley_in_HSE06": {"electron": {"density_of_states": 0.2, "harmonic_mean": 0.2}, "hole": {"density_of_states": 1.4, "harmonic_mean": 0.51}}}, "notes_on_the_results": {"notes_with_values_in_HSE06_unless_they_name_another_method": ["Cd_Ga–F_N(0) is never the lowest charge (a negative U), by at least 0.19 eV: +1 and -1 are equal at 3.08 eV from the valence band's edge.", "In Cd_Ga–F_N(-1), F has left its site.", "In HSE06, DD-r²SCAN, HISS and r²SCAN an atom moves by over 0.6 Å, so one straight vibration describes the change only roughly."]}, "run_times": ["HSE06 relaxation and search for lower electronic states in our DFT code, 3 runs (156 atoms): 24 to 29 s each on one H100.", "HSE06 in our DFT code: both charges' relaxations, the points of both curves, and the searches for lower electronic states (156 atoms): 234 s on one H100.", "HSE06 relaxation of the perfect supercell, and band edges in the primitive cell, in our DFT code (156 atoms): 16 s on one H200.", "HSE06 electron–phonon couplings with the band edges in our DFT code (156 atoms): 151 s on one H100.", "DD-r²SCAN in our DFT code: both charges' relaxations, the points of both curves, and the searches for lower electronic states (156 atoms): 252 s on one H100.", "DD-r²SCAN relaxation of the perfect supercell, and band edges in the primitive cell, in our DFT code (156 atoms): 23 s on one H200.", "HISS in our DFT code: both charges' relaxations, the points of both curves, and the searches for lower electronic states (156 atoms): 267 s on one H100.", "HISS relaxation of the perfect supercell, and band edges in the primitive cell, in our DFT code (156 atoms): 27 s on one H200.", "r²SCAN in our DFT code: both charges' relaxations, the points of both curves, and the searches for lower electronic states (156 atoms): 1,230 s on 32 vCPUs (AMD EPYC 9755).", "r²SCAN relaxation of the perfect supercell, and band edges in the primitive cell, in our DFT code (156 atoms): 24 s on 32 vCPUs (AMD EPYC)."]}